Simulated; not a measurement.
{"formula": "Ga7AlO12", "space_group": "P-1", "property": "point defect", "of": {"defect": "Al vacancy"}, "method": {"name": "r²SCAN supercell at one k-point, searched from several starting structures in PBEsol, corrected for its size, and set against HSE06's band edges", "program": "VASP 6.6.1, with our DFT code for the band edges and the permittivity, and pydefect 0.10.1 for the correction", "known_error": "This sort of defect wasn't checked systematically, but donors' levels deeper than 0.1 eV were 0.4 eV from measured ones on average, and anion vacancies' 0.6 eV, and localised holes were up to 0.8 eV too deep; formation energies were 0.5 eV off for Schottky and Frenkel pairs, nearly all in halides, and a like calculation of neutral oxygen vacancies was 0.8 eV off."}, "notes": ["Charges from +3 to −3 were calculated, in a supercell of 120 atoms whose images lie 9.7 Å apart. There, at one mean-value k-point, away from Γ, VASP relaxed 67 defect structures with PBEsol, and then, with r²SCAN, the best at each charge that the defect held. A relaxation stops, often at its first step in the second functional, once it is predicted to gain under 4 meV more in the first or 8 meV in the second, and that gain is counted. One that runs out of steps may have up to 50 meV left. The size correction (after Kumagai and Oba) uses a static permittivity of 9.6 to 12.1 by axis.", "At a charge of −1 or above, the vacancy's holes can bond the anions around it in many ways. So further starting structures brought those anions together, or moved one towards the empty site. The most promising new structures, if any, were also relaxed in r²SCAN, and count where it finds them clearly lower. A still lower one isn't ruled out.", "The remaining notes are on the crystal's structure and ground state.", "The gap in r²SCAN is typically 20 to 30% too narrow, by our tests."], "caution": "Some of these results are doubtful; see the notes after them.", "values": {"host_band_gap_eV": 4.38, "stable_charges": null, "transition_levels": [{"charges": "-1/-2", "above_valence_band_eV": null, "below_conduction_band_eV": null}, {"charges": "-2/-3", "above_valence_band_eV": 2.61, "below_conduction_band_eV": 1.76, "kind": "hole localised at the defect"}], "formation_energy_with_fermi_level_at_valence_band_top_eV": {"+2": 4.22, "+1": 5.16, "-1": null, "-2": 9.85, "-3": 12.47}, "formation_energy_with_fermi_level_in_mid_gap_eV": 5.47, "growth_for_these_energies": {"favours_the_defect": "most", "chemical_potentials_from_elements_at_0_K_eV": {"Al": -6.62}, "in_equilibrium_with": ["O₂ gas at 1000 K and 1 bar", "solid Al₂O₃ from the Materials Project"]}, "opposite_growth": {"chemical_potentials_from_elements_at_0_K_eV": {"Al": -3.23}, "in_equilibrium_with": ["solid Al₂O₃ from the Materials Project", "solid Ga₂O₃ from the Materials Project", "solid GaO from our own calculations"], "adds_to_formation_energy_eV": 3.39}, "unpaired_electrons": {"-2": 1, "-3": 0}, "capture_of_a_carrier": {"charge_before": -2, "captures": "electron", "zero_phonon_line_eV": 1.76, "relaxation_energy_eV": 1.07, "mean_phonon_energy_meV": 59, "huang_rhys_factor": 18.3, "classical_barrier_to_nonradiative_capture_eV": 0.11, "emission_peak_if_radiative_eV": 0.69, "emission_width_at_300_K_eV": 0.66}}, "structure": {"cell": {"a": 7.48, "b": 7.593, "c": 8.363, "alpha": 72.73, "beta": 75.3, "gamma": 67.4}, "sites": [["Ga", "2i", 0.0273, 0.291, 0.2881], ["Ga", "2i", 0.0935, 0.0899, 0.7048], ["Ga", "2i", 0.1635, 0.6586, 0.0444], ["Ga", "2i", 0.2259, 0.4576, 0.4614], ["Ga", "2i", 0.2768, 0.0415, 0.0368], ["Ga", "2i", 0.3427, 0.8434, 0.4545], ["Ga", "2i", 0.4102, 0.4113, 0.7969], ["Al", "2i", 0.4709, 0.21, 0.2102], ["O", "2i", 0.0376, 0.3103, 0.5267], ["O", "2i", 0.0516, 0.276, 0.0557], ["O", "2i", 0.1235, 0.8831, 0.618], ["O", "2i", 0.1249, 0.8677, 0.1315], ["O", "2i", 0.197, 0.4721, 0.6954], ["O", "2i", 0.2207, 0.4358, 0.2195], ["O", "2i", 0.2924, 0.0622, 0.2753], ["O", "2i", 0.3099, 0.0189, 0.8047], ["O", "2i", 0.3752, 0.6338, 0.3697], ["O", "2i", 0.3802, 0.6229, 0.878], ["O", "2i", 0.4496, 0.2231, 0.4359], ["O", "2i", 0.4619, 0.1936, 0.9779]], "relaxed_in": "r²SCAN", "starting_structure": "an ordered model of a disordered alloy, made by putting other elements into a structure from the Materials Project or the Crystallography Open Database and relaxing it with the learned potential PET-OMat"}, "ground_state": {"method": "r²SCAN", "program": "our DFT code", "energy_above_hull_meV_per_atom": 2, "magnetic_order": "none"}, "notes_on_the_results": {"notes": ["Aligned by the mean electrostatic potential, HSE06's valence-band top lies 0.85 eV below r²SCAN's, and its conduction-band bottom 0.31 eV above r²SCAN's, whose gap is 3.21 eV with the supercell's settings. Unless it is said below, a deep level stays put while those edges move, so its depth changes by that edge's shift.", "At the level (−2/−3) the hole is localised on a single O (one with 2 Ga neighbours). Its energy is taken from the orbital that it empties, in the distorted cell with that orbital filled, since r²SCAN would spread it out, and moves with the valence-band top from r²SCAN to HSE06.", "At a charge of −3, its 6 nearest O (at first 1.87 to 2.00 Å away) move by up to 0.4 Å outwards. At a charge of +1, one O atom nearby moves 1.8 Å, into the empty site, and then has 2 O at 1.46 Å. At a charge of +2, with one unpaired electron and 69% of the atoms' spin on one O, one O atom nearby moves 1.8 Å, into the empty site, and then has 2 O at 1.46 Å. At a charge of −2 the defect has the localised hole. 82% of its orbital is on one O. The O's 2 bonds to Ga, of 1.78 to 1.88 Å, lengthen by between 0.08 and 0.12 Å.", "These energies put the crystal 2 meV per atom above its competing phases of other formulas, which is within the functional's error, so it is taken as level with them, which narrows the chemical potentials' range or fixes them.", "At a charge of −2 the defect can capture an electron from the conduction-band bottom, which frees 1.76 eV. The atoms then move, by 2.8 amu^½ Å in mass-weighted distance, and give 1.07 eV to phonons, so the emission peaks at 0.69 eV. Of that relaxation, 0.33 eV is the correction for the cell's size, mostly for the ions' polarisation beyond it. The motion and its forces are only those within the cell. By the forces that set off that motion, the phonons' mean energy is 59 meV, and so the Huang–Rhys factor is 18. That makes the band 0.59 eV wide at half its height in the cold, and 0.66 eV at 300 K. The two states' parabolas cross 0.11 eV up, which is the classical barrier to capture without light. Any error in HSE06's gap passes into these energies. Stiff modes rule the phonons' mean energy, so the Huang–Rhys factor is a lower bound. In our tests in GaN, this method's emission peaks were 0.15 to 0.9 eV too low.", "These further numbers aren't settled. States at a charge of 0 and −1 aren't counted, since this method can't put a further, loosely held hole on the same footing as the trapped first one. If they are counted, then by r²SCAN's own states, at +3, +2, +1, 0, −1, −2 and −3, without the trapped one, the metastable (0/−1) lies 1.41 eV above the valence-band top, (+1/−1) lies 1.54 eV above the valence-band top and (−1/−2) lies 1.96 eV above the valence-band top.", "With the Fermi level at the valence-band top, Ga on Al's site and a distant vacancy of Ga together cost 1.9 eV less, so there this vacancy may turn into such a pair. By this method a hole also traps itself in the perfect crystal, by 0.63 eV, so no more than the rest of its depth binds it to the defect. Whether a charge more positive than −1 is stable isn't known, since that turns on an energy that this method can't give.", "These numbers aren't settled, and are only for information. The charges that came out stable are +2, +1, −2 and −3. With the Fermi level at the valence-band top, the formation energy came out at 9.60 eV or less at a charge of −1. A bound isn't a run's energy, but that of the next charge with a weakly bound carrier added. Counted from the valence-band top, the runs put the level (+2/+1) at 0.94 eV and the level (+1/−2) at 1.56 eV.", "O₂ is taken as no richer than at 1000 K and 1 bar, and all else is at 0 K. With the Fermi level less than 0.22 eV below the conduction-band bottom its energy is below zero, so it would form until it had pushed the Fermi level back.", "The size correction reaches 2.0 eV, so the energy at a charge of −3 is less sure. Only the nearest neighbours are listed, so longer bonds may be left out. HSE06 often makes so wide a gap too narrow, by a few tenths of an eV or, in the widest, by over 2 eV, so levels may lie further from one edge or both than is given, and one just inside the true gap may be missed. The edges' error also passes into the formation energies of charged states, and of those with a shallow or localised carrier."]}, "run_times": {"this_property": ["Our DFT code, r²SCAN single point (40 atoms, 3×3×3 k-mesh): 16 s on 4 vCPUs (AMD EPYC 9R45).", "Our DFT code, HSE06 single point with band energies (40 atoms, 18 k-points, bands at 1 k-point): 4.1 min on 16 vCPUs (AMD EPYC).", "Our DFT code, r²SCAN single point with band energies (40 atoms, 48 k-points, bands at 4 k-points): 19 s on 16 vCPUs (AMD EPYC).", "Our DFT code, r²SCAN DFPT Γ-point phonons, permittivity and Born charges with their ground state (40 atoms, 3×3×3 k-mesh, further k-points of its own for the field's response): 4.3 min on 16 vCPUs (AMD EPYC).", "pydefect, finite-size charge corrections, 82 runs: 1 to 7 s each on 4 vCPUs, summing to 3.5 min.", "Its runs, timed or not, include those on the perfect crystal, and any on an element, but not those behind its hull of competing phases."]}}